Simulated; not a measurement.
{"formula": "BaNbSbO6", "space_group": "P-31c", "property": "point defect", "of": {"defect": "Sb on Nb's site"}, "method": {"name": "HSE06 supercell at one k-point, with the atoms held where r²SCAN left them after a search in PBEsol, and corrected for its size", "program": "VASP 6.6.1, with our DFT code for the band gap and the permittivities, and pydefect 0.10.1 for the correction"}, "notes": ["Charges from +2 to −2 were calculated, in a supercell of 72 atoms whose images lie 10.7 Å apart. There, at one mean-value k-point, away from Γ, VASP relaxed 15 defect structures with PBEsol, and then, with r²SCAN, the best at each charge that the defect held. A relaxation stops, often at its first step in the second functional, once it is predicted to gain under 4 meV more in the first or 8 meV in the second, and that gain is counted. One that runs out of steps may have up to 50 meV left. The size correction (after Kumagai and Oba) uses a static permittivity of 12.2 to 15.5 by axis.", "An electron that might trap itself beside it wasn't sought.", "The remaining notes are on the crystal's structure and ground state.", "In a wide-gap oxide of Ti, V, Nb, Ta, Mo or W, the gap in r²SCAN is typically 0 to 15% below the measured edge of absorption, by our tests."], "caution": "Some of these results are doubtful; see the notes after them.", "values": {"stable_charges": null, "transition_levels": null}, "structure": {"cell": {"a": 5.368, "c": 11.401}, "sites": [["Ba", "2b", 0, 0, 0], ["Nb", "2c", "1/3", "2/3", 0.25], ["Sb", "2d", "2/3", "1/3", 0.25], ["O", "12i", 0.0012, 0.393, 0.6523]], "relaxed_in": "r²SCAN", "starting_structure": "a calculated one from the Alexandria database"}, "ground_state": {"method": "r²SCAN", "program": "our DFT code", "energy_above_hull_meV_per_atom": 47, "magnetic_order": "none"}, "notes_on_the_results": {"notes": ["VASP then ran HSE06 on two of the defect's structures and on the perfect cell, with the atoms held. Those are the states that were stable in r²SCAN or might become so, and the hybrid hasn't tested any other charge. The valence-band top is the perfect cell's highest level, moved by r²SCAN's step from its k-point to the true top, and the gap of 4.2 eV is HSE06's by our DFT code. These values leave out spin–orbit coupling, which hardly changes the ground state's gap.", "Its levels in HSE06 aren't settled, since the study in r²SCAN, with self-interaction taken out, traps a hole on it, and the hybrid binds it less than that study does, and by under 0.6 eV if at all, on a structure from that study.", "Counting from the valence-band top, the study from r²SCAN's energies, in the same gap, has (+1/0) at 0.70 eV. That study's energy at a charge of +1 isn't plain r²SCAN's, whose self-interaction tends to spread a carrier. The trapped hole's energy is taken from its orbital, as calculated in the same structure without that carrier. Not all of that study's levels are settled.", "These further numbers aren't settled. By HSE06's own states, at +1 and 0, (+1/0) lies 0.12 eV above the valence-band top."], "on_the_method": {"known_error": "This sort of defect wasn't checked systematically, but donors' levels deeper than 0.1 eV were 0.3 eV from measured ones on average, and anion vacancies' 0.5 eV."}}, "run_times": {"this_property": ["Our DFT code, r²SCAN single point (18 atoms, 48 k-points): 11 s on 4 vCPUs (AMD EPYC).", "Our DFT code, HSE06 single point (18 atoms, 32 k-points): 29 s on 16 vCPUs (AMD EPYC).", "Our DFT code, r²SCAN single point with band energies (18 atoms, 75 k-points, bands at 4 k-points): 9 s on 4 vCPUs (AMD EPYC).", "Our DFT code, r²SCAN DFPT Γ-point phonons, permittivity and Born charges with their ground state (18 atoms, 48 k-points, further k-points of its own for the field's response): 33 s on 16 vCPUs (AMD EPYC).", "pydefect, finite-size charge corrections, 18 runs: 2 to 6 s each on 4 vCPUs, summing to 46 s.", "Its runs, timed or not, include those on the perfect crystal, and the semilocal search for the defect's structures."]}}